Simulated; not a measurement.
{"formula": "PbCdOF2", "space_group": "Cmcm", "property": "orbital make-up of the electronic states", "method": {"name": "r²SCAN+rVV10, with Löwdin's projections of the states", "program": "our DFT code", "known_error": "In our tests on 61 crystals, our DFT code and VASP agreed within 0.05 eV on a centre and 1 point on a share nine times in ten, but another choice of orbitals often changes a share by 10 to 60% of itself, and typically moves a centre by 0.1 eV, or by 0.3 for an early metal's d and 0.7 for a metal's p."}, "notes": ["Our DFT code projects the states on free atoms' orbitals, made orthogonal by Löwdin's method, and our own script averages over energy, so counts and shares are approximate.", "A shell's centre is the mean energy of the middle 80% of its filled states, over all its element's atoms, and its marks are the means around their 10% and 90% points. Its count includes its share of the bonds, so a formally empty shell has one too.", "What a shell has below the lowest energy that is counted, as in the 2s bands of N, O and F, is left out, so its count can be short.", "In our tests against measurement (in arXiv:1505.05245 and arXiv:2007.11150), r²SCAN put the d states of Zn and Cd 1.6 to 3.2 eV too high.", "Energies are from the valence-band top, and states are counted down to −12 eV, or −17 for Pb 6s and Cd 4d. A shell may have gaps between its marks, so its centre is a mean and needn't be a level. Weight in a distant band can pull a mark far out, and the centre too.", "The shares of the highest filled and the lowest empty state are means over any states that are degenerate with them. Those within 0.3 eV can differ, since a flatter band nearby can outweigh that state.", "These states are calculated without spin–orbit coupling, which would split Pb 6p.", "The remaining notes are on the crystal's structure and ground state.", "The gap of an oxide of Zn, Cd, In or tetravalent Sn in r²SCAN+rVV10 is often half the real one."], "caution": "Some of these results are doubtful; see the notes after them.", "structure": {"cell": {"a": 3.593, "b": 10.961, "c": 7.83}, "sites": [["Pb", "4c", 0, 0.2793, 0.25], ["Cd", "4a", 0, 0, 0], ["O", "4c", 0, 0.9145, 0.25], ["F", "8f", 0, 0.3643, 0.5403]], "relaxed_in": "r²SCAN+rVV10", "starting_structure": "a calculated one from the Alexandria database"}, "values": {"filled_shells": {"Pb 6s": {"electrons_per_atom": 1.8, "centre_eV": -5.28, "lower_mark_eV": -7.5, "upper_mark_eV": -0.5}, "Pb 6p": {"electrons_per_atom": 0.9, "centre_eV": -3.0, "lower_mark_eV": -5.8, "upper_mark_eV": -0.5}, "Cd 4d": {"electrons_per_atom": 9.9, "centre_eV": -6.67, "lower_mark_eV": -7.3, "upper_mark_eV": -4.8}, "O 2p": {"electrons_per_atom": 5.1, "centre_eV": -2.04, "lower_mark_eV": -5.8, "upper_mark_eV": -0.5}, "F 2p": {"electrons_per_atom": 5.7, "centre_eV": -3.73, "lower_mark_eV": -5.7, "upper_mark_eV": -2.2}}, "shares_within_0.3_eV_of_the_valence_band_top_percent": {"O 2p": 55, "Pb 6s": 21, "F 2p": 13, "Pb 6p": 4, "Cd 4d": 3, "the rest": 4}, "shares_within_0.3_eV_of_the_conduction_band_bottom_percent": {"Pb 6p": 47, "F 2p": 7, "O 2p": 5, "Pb 6s": 1, "Cd 4d": 1, "the rest": 40}, "shares_of_the_highest_filled_state_percent": {"O 2p": 54, "Pb 6s": 21, "F 2p": 14, "Cd 4d": 5, "Pb 6p": 1, "the rest": 6}, "shares_of_the_lowest_empty_state_percent": {"Pb 6p": 48, "F 2p": 7, "O 2p": 3, "Cd 4d": 1, "the rest": 41}}, "ground_state": {"method": "r²SCAN+rVV10", "program": "our DFT code", "energy_above_hull_meV_per_atom": 14, "magnetic_order": "none"}, "notes_on_the_results": {"notes": ["The rest of the states lies in shells that aren't named, such as most elements' outer s, or in no orbital, as between the atoms. At the conduction-band bottom it is so large that the named shells are a poor description. Most metals' empty p shells aren't projected on, so their neighbours' counts and shares take in part of that weight."]}, "run_times": {"this_property": ["Our DFT code, r²SCAN+rVV10 single point with density of states (10 atoms, 256 k-points, 1,792-point k-mesh for the density of states): 25 s on 16 vCPUs (Intel Xeon)."]}}